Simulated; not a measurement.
{"formula": "GaAl2N3", "space_group": "Cm", "property": "lattice thermal conductivity", "of": {"temperature_K": 600}, "method": {"name": "the phonons' Boltzmann equation with three-phonon, four-phonon and isotope scattering, and wave-like tunnelling between branches, on forces from r²SCAN", "program": "The DFT code, phono3py 4.13 and FourPhonon 1.3, with our own scripts for the force constants", "known_error": "In our test of r²SCAN near 300 K on 44 crystals that are bonded in three dimensions, it lay typically 13% above single crystals' measured values and 50% above polycrystals', and one in ten was off by a factor of 2."}, "notes": ["Ga and Al are ordered here on sites with like surroundings, over which a real sample may mix them at random. The conductivity is the ordered model's. Scattering by disorder is left out, so the disordered alloy's may be several times lower, above all where it mixes unlike masses.", "The conductivity is a mean over directions, for the perfect lattice as it is at 0 K, whether or not that survives to this temperature.", "The force constants were fitted to the forces in 142 randomly displaced supercells, with Born charges found by perturbation theory with r²SCAN.", "The strongest bonds set the cubic forces' share, which says little of a loosely held atom.", "The carriers' medians are weighted by the heat that each mode carries, and that of the free path needn't be the product of the other two. These medians follow whichever modes still carry the heat, so more scattering can raise them.", "Branches are counted from the lowest at each wavevector.", "The phonons' mesh has 630 wavevectors, and a listed mode's share of the heat is that of all its equivalent wavevectors together. The modes nearest Γ also stand for the longer waves that the mesh misses, so their shares, and those of the lowest frequencies, depend on the mesh.", "Tunnelling between branches is in the conductivity, and is left out of the shares of the heat and of the medians.", "The grains' walls are taken to scatter every phonon. The values by axis within one grain have the bulk crystal's tunnelling.", "An element's sites are numbered in the order in which the structure lists them.", "Wavevectors q are in the reciprocal axes of the conventional cell.", "The remaining notes are on the crystal's structure and ground state.", "The gap in r²SCAN is typically 20 to 30% too narrow, by our tests."], "structure": {"cell": {"a": 11.475, "b": 3.131, "c": 7.414, "beta": 104.81}, "sites": [["Ga", "2a", 0, 0, 0], ["Ga", "2a", 0.3325, 0, 0.6641], ["Al", "2a", 0.0556, 0, 0.6086], ["Al", "2a", 0.3866, 0, 0.2773], ["Al", "2a", 0.6655, 0, 0.3325], ["Al", "2a", 0.7208, 0, 0.945], ["N", "2a", 0.1281, 0, 0.8691], ["N", "2a", 0.1785, 0, 0.4785], ["N", "2a", 0.4621, 0, 0.5367], ["N", "2a", 0.5144, 0, 0.1574], ["N", "2a", 0.7913, 0, 0.2067], ["N", "2a", 0.8451, 0, 0.8202]], "relaxed_in": "r²SCAN", "starting_structure": "a calculated one from the Materials Project"}, "values": {"conductivity_W_per_m_K": 51, "conductivity_by_axis_W_per_m_K": {"a": 43, "b": 63, "c": 46}, "principal_conductivities_W_per_m_K": [41, 50, 63], "isotopically_pure_conductivity_W_per_m_K": 52, "conductivity_in_100_nm_grains_W_per_m_K": 21, "conductivity_by_axis_within_one_100_nm_grain_W_per_m_K": {"a": 16, "b": 31, "c": 16}, "frequency_below_which_heat_is_carried_in_100_nm_grains_cm-1": {"50%": 170, "90%": 384}, "percent_of_heat_by_the_lowest_three_branches_in_100_nm_grains": 50, "lattice_thermal_diffusivity_mm2_per_s": 15, "isochoric_heat_capacity_MJ_per_m3_K": 3.39, "heat_carriers": {"median_free_path_nm": 200, "median_speed_km_per_s": 4.8, "median_lifetime_ps": 35, "percent_of_heat_capacity_that_carries_half_the_heat": 0.68}, "frequency_below_which_heat_is_carried_cm-1": {"50%": 104, "90%": 303}, "percent_of_heat_by_frequency_cm-1": {"0 to 50": 11, "50 to 100": 37, "100 to 150": 25, "150 to 200": 8, "200 to 250": 4, "250 to 300": 5, "300 to 350": 4, "350 to 400": 2, "over 400": 4}, "percent_of_heat_by_branch": {"1": 30, "2": 27, "3": 20, "4": 3, "5": 2, "6": 1, "7 to 36": 18}, "modes_that_carry_the_most_heat": [{"branch": 2, "at": "q = (0, 1/15, 0)", "equivalent_wavevectors": 2, "frequency_cm-1": 39, "speed_km_per_s": 5.5, "lifetime_ps": 280, "percent_of_heat": 2.8}, {"branch": 1, "at": "q = (0, 0, 1/7)", "equivalent_wavevectors": 2, "frequency_cm-1": 35, "speed_km_per_s": 5.2, "lifetime_ps": 340, "percent_of_heat": 2.7}, {"branch": 3, "at": "q = (0, 1/15, 0)", "equivalent_wavevectors": 2, "frequency_cm-1": 67, "speed_km_per_s": 9.0, "lifetime_ps": 92, "percent_of_heat": 2.4}, {"branch": 3, "at": "q = (0, 0, 1/7)", "equivalent_wavevectors": 2, "frequency_cm-1": 62, "speed_km_per_s": 9.2, "lifetime_ps": 96, "percent_of_heat": 2.4}, {"branch": 3, "at": "q = (0, 1/15, 1/7)", "equivalent_wavevectors": 4, "frequency_cm-1": 90, "speed_km_per_s": 8.8, "lifetime_ps": 53, "percent_of_heat": 2.3}, {"branch": 2, "at": "q = (0, 0, 1/7)", "equivalent_wavevectors": 2, "frequency_cm-1": 37, "speed_km_per_s": 5.7, "lifetime_ps": 220, "percent_of_heat": 2.1}, {"branch": 3, "at": "q = (1/3, 0, 0)", "equivalent_wavevectors": 2, "frequency_cm-1": 90, "speed_km_per_s": 8.6, "lifetime_ps": 59, "percent_of_heat": 2.0}, {"branch": 2, "at": "q = (0, 1/15, 1/7)", "equivalent_wavevectors": 4, "frequency_cm-1": 54, "speed_km_per_s": 5.1, "lifetime_ps": 130, "percent_of_heat": 1.9}], "heat_capacity_weighted_anharmonic_linewidth_percent_of_frequency": 0.65, "cubic_forces_at_classical_thermal_displacements_percent_of_harmonic": 18, "four_phonon_percent_of_heat_carrying_phonons_scattering": 5, "tunnelling_percent_of_conductivity": 1}, "ground_state": {"method": "r²SCAN", "program": "dft", "energy_above_hull_meV_per_atom": 6, "magnetic_order": "none"}, "notes_on_the_results": {"notes": ["The direction of the lowest principal value lies 29° from a.", "The conductivity would be 5% higher without four-phonon scattering, and 2% lower in the relaxation-time approximation.", "Our own correction for the longest sound waves, which phono3py's mesh samples poorly, gives 15% of the conductivity.", "By the fitted force constants, the lowest optical mode at Γ is 164 cm⁻¹, moving the atoms mostly along b, with 87% of its kinetic energy on Ga (48% on Ga2 and 39% on Ga1) and 10% on N; and the lowest mode of the waves that double the cell, at q = (0, 0, 1/2), is 107 cm⁻¹, moving the atoms mostly along b, with 70% of its kinetic energy on Ga (37% on Ga1 and 33% on Ga2), 17% on N and 12% on Al.", "A separate calculation of its harmonic spectrum, by frozen waves, found no imaginary mode at its own wavevectors."]}, "run_times": {"this_property": ["Drawing of randomly displaced supercells: 2 s on 4 vCPUs (Intel Xeon).", "r²SCAN single point, 51 runs: from 3 s (48 atoms, 4 k-points) to 11 s (60 atoms, 2×2×2 k-mesh) on 16 vCPUs, summing to 5.3 min.", "r²SCAN single point, 95 runs: from 4 s (36 atoms, 2×2×2 k-mesh) to 43 s (36 atoms, 18 k-points) on 4 vCPUs, summing to 18 min.", "r²SCAN DFPT permittivity and Born charges with their ground state (12 atoms, 81 k-points, further k-points of its own for the field's response): 15 s on 4 vCPUs (AMD EPYC).", "phono3py and FourPhonon, phonon Boltzmann transport with three-phonon scattering and randomly sampled four-phonon processes, after a fit of force constants to given forces (12 atoms, 630 three-phonon q-points): 5.6 min on 16 vCPUs (Intel Xeon).", "Together these used 4.1 vCPU-hours."]}}